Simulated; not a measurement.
{"formula": "AlTaO4", "space_group": "C2/m", "property": "point defect", "of": {"defect": "interstitial Ta"}, "method": {"name": "HSE06 supercell at one k-point, with the atoms held where r²SCAN left them after a search in PBEsol, and corrected for its size", "program": "VASP 6.6.1, with our DFT code for the band gap and the permittivities, and pydefect 0.10.1 for the correction", "known_error": "This sort of defect wasn't checked systematically, but donors' levels deeper than 0.1 eV were 0.3 eV from measured ones on average, and anion vacancies' 0.5 eV."}, "notes": ["Charges from +5 to −1 were calculated, in a supercell of 96 atoms whose images lie 9.9 Å apart. There, at one mean-value k-point, away from Γ, VASP relaxed 15 defect structures with PBEsol, and then, with r²SCAN, the best at each charge that the defect held. A relaxation stops, often at its first step in the second functional, once it is predicted to gain under 4 meV more in the first or 8 meV in the second, and that gain is counted. One that runs out of steps may have up to 50 meV left. The size correction (after Kumagai and Oba) uses a static permittivity of 9.0 to 13.3 by axis.", "VASP then ran HSE06 on seven of the defect's structures and on the perfect cell, with the atoms held. Those are the states that were stable in r²SCAN or might become so, and the hybrid hasn't tested any other charge. The valence-band top is the perfect cell's highest level, moved by r²SCAN's step from its k-point to the true top, and the gap of 5.7 eV is HSE06's by our DFT code. These values leave out spin–orbit coupling, which hardly changes the ground state's gap.", "Each charge's spin was chosen in PBEsol, at a k-point that splits degenerate levels, so a higher one may be the true one. Only its likeliest places were calculated, so a lower one may have been missed. Only the nearest neighbours are listed, so longer bonds may be left out.", "The remaining notes are on the crystal's structure and ground state.", "A real form can lie above another if it is made at high pressure or temperature. DFT can also misrank two forms, as r²SCAN puts rutile above anatase, and hcp Co above bcc.", "In a wide-gap oxide of Ti, V, Nb, Ta, Mo or W, the gap in r²SCAN is typically 0 to 15% below the measured edge of absorption, by our tests."], "caution": "Some of these results are doubtful; see the notes after them.", "structure": {"cell": {"a": 12.131, "b": 3.779, "c": 6.457, "beta": 107.69}, "sites": [["Al", "4i", 0.2009, 0, 0.3208], ["Ta", "4i", 0.1057, 0, 0.7334], ["O", "4i", 0.0576, 0, 0.3646], ["O", "4i", 0.1413, 0, 0.026], ["O", "4i", 0.2623, 0, 0.642], ["O", "4i", 0.3585, 0, 0.2974]], "relaxed_in": "r²SCAN", "starting_structure": "a measured one from the Crystallography Open Database"}, "values": {"host_band_gap_eV": 5.74, "stable_charges": [5, 4, 3, 2, 1, 0, -1], "transition_levels": [{"charges": "+5/+4", "above_valence_band_eV": 2.3, "below_conduction_band_eV": 3.44}, {"charges": "+4/+3", "above_valence_band_eV": 2.93, "below_conduction_band_eV": 2.82}, {"charges": "+3/+2", "above_valence_band_eV": 3.83, "below_conduction_band_eV": 1.91}, {"charges": "+2/+1", "above_valence_band_eV": 3.99, "below_conduction_band_eV": 1.76}, {"charges": "+1/0", "above_valence_band_eV": 4.65, "below_conduction_band_eV": 1.1}, {"charges": "0/-1", "above_valence_band_eV": 5.01, "below_conduction_band_eV": 0.73}]}, "ground_state": {"method": "r²SCAN", "program": "our DFT code", "energy_above_hull_meV_per_atom": 7, "magnetic_order": "none"}, "notes_on_the_results": {"notes": ["As the Fermi level rises through the gap, the defect's charge goes from +5 to +4, then +3, then +2, then +1, then 0, then −1. (+5/+4) lies 2.30 eV above the valence-band top and 3.44 eV below the conduction-band bottom. (+4/+3) lies 2.93 eV above the valence-band top and 2.82 eV below the conduction-band bottom. (+3/+2) lies 3.83 eV above the valence-band top and 1.91 eV below the conduction-band bottom. (+2/+1) lies 3.99 eV above the valence-band top and 1.76 eV below the conduction-band bottom. (+1/0) lies 4.65 eV above the valence-band top and 1.10 eV below the conduction-band bottom. (0/−1) lies 5.01 eV above the valence-band top and 0.73 eV below the conduction-band bottom.", "Counting from the valence-band top, the study from r²SCAN's energies, in the same gap, has (+5/+4) at 2.29 eV; (+4/+3) at 2.92 eV; (+3/+2) at 3.80 eV; (+2/+1) at 3.84 eV; (+1/0) at 4.59 eV; (0/−1) at 5.03 eV.", "At a charge of +3, with two unpaired electrons and 81% of the atoms' spin on one Ta, it has 7 O at 2.13 to 2.34 Å. At a charge of +2, with one unpaired electron and 76% of the atoms' spin on one Ta, it has 7 O at 2.18 to 2.39 Å. At a charge of +4, with one unpaired electron and 88% of the atoms' spin on one Ta, it has 7 O at 2.08 to 2.34 Å. At a charge of +1, it has 4 O at 2.11 to 2.15 Å. At a charge of +5, it has 7 O at 2.00 to 2.40 Å.", "Where Ta has a partly filled d or f shell, its levels are less sure, since its structures and spins are r²SCAN's, and a hybrid too can misplace such a shell. At a charge of +5 the correction for the cell's size is 4.6 eV. It takes the charge as a point, and hasn't been tested here at so high a charge, so what rests on that state is less sure than usual.", "The charge +2 is stable by only 0.08 eV, which is within this method's error, so it may not be stable at all. In such a compound of Ta, HSE06's gap may be too wide as well as too narrow, and the levels' depths err with it.", "The remaining notes are on the crystal's structure and ground state.", "The crystal lies 7 meV per atom above another structure of this formula, a measured one (COD 9004254) in space group Pbcn."]}, "run_times": {"this_property": ["Our DFT code, r²SCAN single point (12 atoms, 72 k-points): 5 s on 4 vCPUs (Intel Xeon Platinum 8375C).", "Our DFT code, HSE06 single point with band energies (12 atoms, 36 k-points, bands at 7 k-points): 35 s on 16 vCPUs (AMD EPYC).", "Our DFT code, r²SCAN single point with band energies (12 atoms, 128 k-points, bands at 4 k-points): 8 s on 4 vCPUs (AMD EPYC).", "Our DFT code, r²SCAN DFPT Γ-point phonons, permittivity and Born charges with their ground state (12 atoms, 72 k-points, further k-points of its own for the field's response): 15 s on 16 vCPUs (AMD EPYC).", "pydefect, finite-size charge corrections, 25 runs: 2 to 3 s each on 4 vCPUs (AMD EPYC), summing to 70 s.", "Its runs, timed or not, include those on the perfect crystal, and the semilocal search for the defect's structures."]}}